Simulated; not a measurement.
{"formula": "SrCu9Sn4", "space_group": "I4/mcm", "property": "surface energy and work function", "of": {"face": "(1 0 1)", "terminations": ["Sr, with Cu at 0.22 Å beneath it as cut", "Cu, with Cu at 0.11 Å and Sn at 0.20 Å beneath it as cut"]}, "method": {"name": "r²SCAN on a slab", "program": "dft", "known_error": "In our r²SCAN tests, work functions were 0.2 eV too low on average and up to 0.7 (37 faces of 16 crystals), and five elements' mean surface energies within 21% of measurement; compounds' are untested."}, "notes": ["The surface stress is rough: in our test on one face of a metal, it went from 0.8 to 1.9 N/m with the mesh and the thickness.", "The cut breaks 21.5 Cu–Cu (2.53 to 2.95 Å), 21.5 Cu–Sn (2.68 to 2.76 Å), 12.3 Sr–Cu (3.59 to 3.63 Å) and 6.1 Sr–Sn (3.51 Å) bonds per nm², for the two new faces together.", "The slab's two sides differ, so its energy and stress are their means, and any pair of numbers is in the order of the terminations.", "The slab is bare and stoichiometric. A learned potential (PET-OMat) chose its cut and starting positions, from which r²SCAN relaxed it, with its middle held. A reconstruction may have been missed, and no other thickness was tried.", "The values leave out spin–orbit coupling."], "structure": {"cell": {"a": 8.621, "c": 12.398}, "sites": [["Sr", "4a", 0, 0, 0.25], ["Cu", "4d", 0, 0.5, 0], ["Cu", "16k", 0.055, 0.2032, 0], ["Cu", "16l", 0.1077, 0.6077, 0.326], ["Sn", "16l", 0.1852, 0.6852, 0.1253]], "relaxed_in": "r²SCAN", "starting_structure": "a calculated one from the Materials Project", "slab": {"atoms": 56, "thickness_A": 14.2, "surface_cell": {"a": 8.62, "b": 8.69, "gamma": 119.7}}}, "values": {"mean_surface_energy_J_per_m2": 1.11, "work_function_eV": [3.39, 4.57], "mean_tensile_surface_stress_averaged_over_directions_N_per_m": 0.6, "outer_atoms_move_out_from_slab_middle_A": [{"Sr": -0.23}, {"Cu": -0.46}]}, "ground_state": {"method": "r²SCAN", "program": "dft", "energy_above_hull_meV_per_atom": 0, "magnetic_order": "none"}, "notes_on_the_results": {"notes": ["Another cut of this face gives 1.11 J/m², as the mean of its two sides."]}, "run_times": {"this_property": ["The learned potential PET-OMat, first guess at the structure, which DFT may not use (28 atoms): 12 s on 4 vCPUs (AMD EPYC).", "The learned potential PET-OMat, screening and relaxations of candidate slabs, 3 runs (at most 112 atoms): from 2.7 min (1 face) to 4.8 min (12 faces) on 16 vCPUs (AMD EPYC), summing to 11 min.", "r²SCAN relaxation in a fixed cell, 2 runs (56 atoms, 25 k-points, cell with vacuum, 4 steps): 5 s each on one H100 GPU.", "r²SCAN relaxation in a fixed cell, 4 runs (cell with vacuum): from 63 s (56 atoms, 25 k-points, 5 steps) to 12 min (112 atoms, 15 k-points, 5 steps) on 16 vCPUs, summing to 19 min.", "r²SCAN single point, 5 runs: from 3.9 min (56 atoms, 49 k-points, cell with vacuum) to 10 min (28 atoms, 490 k-points) on 4 vCPUs, summing to 33 min.", "r²SCAN single point, 5 runs: from 2.6 min (56 atoms, 49 k-points, cell with vacuum) to 23 min (112 atoms, 28 k-points, cell with vacuum) on 16 vCPUs, summing to 37 min.", "Together these used 20 vCPU-hours and 10 s of an H100.", "These runs were for 6 cuts of its faces together."]}}